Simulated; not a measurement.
{"formula": "AcNp2F11", "space_group": "Ibam", "property": "Bader charges", "method": {"name": "r²SCAN+U (U = 1 eV on Np), with Bader's analysis of the density", "program": "our DFT code", "known_error": "In our tests on over 100 crystals, our DFT code's and VASP's mean charges of an element differed by 0.01 e in the median, and by about 0.3 e at most, in perchlorates, where our DFT code's match a calculation with all the electrons."}, "notes": ["A Bader charge is not an oxidation state: in a salt it's usually smaller, and in an alloy it also counts how the atoms share the space.", "Our own script averages the atoms' charges, and gives any maximum of the density on a bond between two like atoms of a non-metal or metalloid to those atoms.", "The values leave out spin–orbit coupling.", "The remaining notes are on the crystal's structure and ground state.", "The ground state's moments on neptunium are the spins alone, without the orbital moments that spin–orbit coupling brings. The real moments on neptunium, and their order, may be quite different, or they may vanish.", "With spin–orbit coupling a gap in r²SCAN+U is usually too narrow, so it needn't be nearer the real one than the gap without.", "r²SCAN+U can choose the wrong magnetic order, or give one to a crystal that really has none."], "caution": "The crystal's structure or ground state is in some doubt; see the notes after the results.", "structure": {"cell": {"a": 8.465, "b": 10.636, "c": 11.789}, "sites": [["Ac", "4a", 0, 0, 0.25], ["Np", "8j", 0.1454, 0.3202, 0], ["F", "4d", 0.5, 0, 0], ["F", "8j", 0.13, 0.7187, 0], ["F", "16k", 0.0922, 0.1866, 0.137], ["F", "16k", 0.2285, 0.0707, 0.3709]], "relaxed_in": "r²SCAN+U (U = 1 eV on Np)", "starting_structure": "a calculated one from the Alexandria database"}, "values": {"mean_charges_e": {"Ac": 2.55, "Np": 2.87, "F": -0.75}, "mean_basin_volumes_Å3": {"Ac": 21.2, "Np": 16.2, "F": 16.4}}, "ground_state": {"method": "r²SCAN+U", "program": "our DFT code", "energy_above_hull_meV_per_atom": 41, "magnetic_order": "antiferromagnetic", "kind_of_order_is_decided_in_this_method": false}, "notes_on_the_results": {"notes": ["The basins leave out 12% of the cell, where the density is under 0.001 electrons per bohr³.", "The remaining notes are on the crystal's structure and ground state.", "The magnetic order is undecided, since the lowest states are too close to rank with confidence.", "The gap depends on the order: in r²SCAN+U and on the same k-points, another state, with a net moment of 3.0 μB per formula unit, has a gap that is 0.13 eV narrower."]}, "run_times": {"this_property": ["Our DFT code, r²SCAN+U single point with Bader charges (28 atoms, 96 k-points, spin-polarised): 3.9 min on 16 vCPUs (Intel Xeon)."]}}